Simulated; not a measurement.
{"title": "Selective deposition: Ru(tmm)(CO)₃ [tricarbonyl(trimethylenemethane)ruthenium] on a layer of the inhibitor MeSH [methanethiol] on bare TiN(100)", "layer": {"each_molecule_binds_by": "MeSH → CH₃S* + ½ H₂", "molecules_in_the_full_cell": 11, "molecules_per_nm2": 6.2, "note": "The layer is taken as given here, whether or not it would form and last at a process's temperature."}, "notation": "A star marks what is bound to the surface, and an inhibitor's group is written as its formula in square brackets.", "series": [{"series": "Selective deposition: Ru(tmm)(CO)₃ [tricarbonyl(trimethylenemethane)ruthenium] on a layer of MeSH [methanethiol] on each surface", "what_changes": "the surface"}, {"series": "Selective deposition: each precursor on a layer of MeSH [methanethiol] on bare TiN(100)", "what_changes": "the precursor"}, {"series": "Selective deposition: Ru(tmm)(CO)₃ [tricarbonyl(trimethylenemethane)ruthenium] on a layer of each inhibitor on bare TiN(100)", "what_changes": "the inhibitor"}], "method": {"slab": "The slab was cut from the bulk crystal, with 4 atomic layers. The lowest 2 are held at the bulk's places. Its pattern was then repeated in a wider cell. Learned potentials proposed the layer's packing. For this record DFT relaxed all but the 80 held atoms of the slab's 215 (Ti₈₀C₁₁H₃₃N₈₀S₁₁), in a periodic cell of 13.36 by 13.36 Å at 90° (1.78 nm²) that is 30 Å high. Those atoms and that height are the full layer's.", "dft": "Plane-wave PAW DFT, with a cutoff of 540 eV (around which the plane waves fade out), a 2×2 mesh of k-points shifted from Γ by 0.5 and 0.5 of a step, Gaussian smearing of 0.2 eV and a dipole correction. Each gas is one molecule in a box, at the same cutoff. Structures were converged on r²SCAN+rVV10's own forces, to 0.05 eV/Å, or at worst 0.1, unless a doubt says otherwise, by our optimiser, in which a learned potential only chooses the next point. Each energy is then a single point with a search for lower electronic states, magnetic ones included. The values in optB88-vdW and rev-vdW-DF2 are such single points on r²SCAN+rVV10's structures, and not those methods' own minima or saddles.", "search": "The structures were proposed by the potential PET-MAD (PET-MAD-S 1.6, learned from r²SCAN without spin), with D3(BJ) added. For binding, the whole precursor was dropped on the layer from up to 24 starts, and the lowest were briefly annealed with the layer. A reaction's own start counts as bound too, unless the potential's way in to it has a hump that would hinder it. A lower start behind such a hump is noted, or listed as a reaction if it binds by over 1.8 eV. Each search's energies count from the lowest, in DFT, of a few forms of the layer alone, among them any lower one that it had itself made. These reactions were searched, unless a note says otherwise: the sort that is fastest on the clean face and up to two others, at the roomiest places that the layer leaves, and the likeliest of a few sorts of attack on the inhibitor. For each, the precursor was lowered into the layer from up to 24 starts, held with its bonds half made, and annealed. The lowest structures were climbed to saddles, or scanned along those bonds. Where the top was low, the precursor was also drawn back out by stages, to look for a higher point on its way in. DFT then converged the best path's top and its products, but didn't follow the path between them. A saddle has a negative curvature in DFT along the reacting bonds, and may have soft unstable motions besides. Where none was reached, the top is a structure that springs held, without the springs' energy, which can lie above or below the true saddle. Where the way in has a top too, the values are for the one whose free energy at 500 K is estimated to be higher, and each rate takes whichever is higher by its own method and temperature. Where DFT's top came out low enough for the way in to matter, that way was searched again, and its hump is given if DFT has it over 0.1 eV above the top. A second learned potential also annealed some of the best structures, and its structure is used where DFT found that clearly lower. A lower pose or path, or another reaction altogether, may exist.", "warnings": "The optimiser's points go through the program's interface for dynamics, which can warn of a trajectory's energy whenever the search jumps to an unrelated structure. A real change of electronic state at a given structure shows against its single point, and is then listed as a doubt.", "states": "All of these are r²SCAN+rVV10's, unless a key names another method. An atom's number is its place in the cell, and a bonded neighbour is any atom within about 1.3 times the sum of the covalent radii, which at a saddle can be a mere contact. Energies count from the surface before the step, with any arriving gas far away. Atoms' moments are Hirshfeld's. The dipole is the whole cell's, and is positive where its positive end is on top. The room above a site is the mean distance to the inhibitors' nearest heavy atom from points 1.5, 3 and 4.5 Å above it, each counted up to 6 Å. Positions are those of the precursor and the atoms that hold it, with the vacuum along +z.", "rates": "Rates are by transition-state theory, from each named method's energies on r²SCAN+rVV10's structures, with a value for each temperature. The spread is the range of the methods' logarithms. rev-vdW-DF2 and optB88-vdW are close kin, so their agreement shows little. Gases are ideal, with their translation, rigid rotation, symmetry number and spin. Estimated vibrations come from a rule of ours, which turns a gas's rigid motions into soft vibrations and is fitted to calculated ones, so their prefactors are only typical ones. On 919 calculated states, most of them outside that fit, it misses the free energy's thermal part by 12% on average (about 13-fold in a rate at 280 °C), and by far more with bulky ligands, so it's shifted to match a like calculated state where there is one. For a bulky precursor that is bonded or reacting on an insulator's layer, that shift instead comes from fits of ours to how tightly its structure is held, made on about 4,000 calculated states. With each face left out in turn, they miss those states' thermal part by 5% on average (about threefold in a rate at 250 °C). They're less sure in the most crowded states, and at a top that is no saddle. On a conductor's layer the same fits are used, and are less sure, since they were made on insulators. They're corrected there by half of their mean miss on the clean face, for that precursor or else for others. Every site is taken to cover 0.2 nm², to match the calculated one, to ignore its neighbours and to trap each molecule that strikes it while it's empty. Desorption follows from that by detailed balance. “At once” marks a constant over kT/h, about 10¹³ s⁻¹, where this theory fails and no spread is given. A reaction's rate is how fast an unreacted site is converted for good, if that were its only reaction. A product can fall back until its by-product leaves, or until a further step uses it up, which is assumed to take a second. Only the time that a site spends unreacted is counted, so a rate can exceed that step's. The rate includes the wait for a molecule, so it can't exceed the collisions, and methods that all reach that limit may still differ on the barrier. Tunnelling, other conformers and a weakly bound molecule's free gliding are left out, so the spread isn't the whole error. These are single steps on an ideal face, and not rates of growth."}, "known_errors": ["A second check judged r²SCAN+rVV10's mean errors by pass marks that we fixed beforehand. Its measurements are mostly of small molecules, and its desorptions mostly of weakly bound ones, near 200 K. The 55 free-energy barriers to desorption from metals were 22% off, mostly too high, which passes, but is no better than guessing one value for all (rev-vdW-DF2 was 30% off, mostly too low, and misses). Without Au and Ag r²SCAN+rVV10's error is 32%, which would miss. The 31 on bare oxides and graphite were 18% off, which passes (rev-vdW-DF2 was 29% off, and misses). The 20 prefactors of desorption were 1.5 decades off, mostly too high, which only just passes, but is no better than guessing one value for all. The 16 free-energy barriers to a first reaction on metals were 26% off, mostly too low, which misses (rev-vdW-DF2 was 26% off, mostly too low, and misses). The 14 free-energy barriers to a layer's decomposition on metals were 51% off, mostly too high, which misses, and is no better than guessing one value for all (rev-vdW-DF2 was 50% off, and misses). The worst was four times too high, in a perfect layer that left its fragments no free site, and 3 more layers gave no value. The 10 chances that a precursor reacts at a collision were 4.2 decades off, too high in 8, which misses, and is no better than guessing one value for all (rev-vdW-DF2 was 4.0 decades off, too high in 8, and misses). About half of those references are our estimates from the dose that saturates a face, whereas the calculation is for its best site. The 12 chances that H₂ or CH₄ reacts at a collision with a metal were 1.6 decades off, too high in 12, which passes (rev-vdW-DF2 was 1.0 decades off, too high in 10, and passes). The 43 full layers' densities were 27% off, which misses. On metals the outcome was right for 42 of 43 molecules that react on heating, and 18 of 27 that leave whole, which misses. Another 5 of its slowest cases hadn't ended. No rate was checked for a precursor of Mo, Ru or Hf, on a native oxide, or for any precursor on a layer.", "The layer is one packing in a small periodic cell, on an ideal slab, and a missing molecule repeats in every cell. A real layer has a range of gaps, and boundaries and dirt, and can spread aside to make room. A co-reactant can also change it, as by hydrolysing a silane's remaining ligands. So these numbers don't say whether a real film grows. No barrier in a layer has been checked against a measurement.", "Forty cases on layers were searched again, from another seed and with twice the effort. In r²SCAN+rVV10, 76 bound states moved by 0.06 eV on average (5% of the binding), and three were lower by 0.2 to 0.9 eV. 126 reactions' tops moved by 0.15 eV (13% of their mean distance from the gas's level): 12 were lower by 0.2 to 1.3 eV, and 14 higher by 0.2 to 1.0. Both searches share their potentials and their rules for sites, and can miss the same path.", "Outside the rates, energies are electronic ones, extrapolated to no smearing, with no zero-point, thermal or entropy terms and no spin–orbit coupling. They hold for this slab and coverage, and the slab's size wasn't varied for this case.", "These are calculated steps on ideal slabs, and no forecast of whether or where a film grows, even where the methods agree. A rule that we built on such steps called 22 of 50 published cases of selective deposition rightly (44%), where always saying “no selectivity” gets 25."], "on_the_layer_with_one_molecule_missing": {"the_layer_alone": {"room_above_the_roomiest_site_Å": 2.8, "work_function_eV": 3.54, "dipole_e_Å": -0.96}, "binding": {"value": {"quantity": "adsorption energy of the whole precursor, which is negative where it binds", "eV": {"r²SCAN+rVV10": -0.35, "optB88-vdW": -0.42, "rev-vdW-DF2": -0.16}, "agreement": "The slab's 3 methods with dispersion agree on the sign, and span 0.26 eV, or 74% of r²SCAN+rVV10's value."}, "held_by": "no bond or hydrogen bond, going by distances", "shortest_distances_Å": {"its O to the face's Ti": 2.53}, "height_of_its_Ru_above_the_undisturbed_layer's_highest_heavy_atom_Å": 2.1, "bader_charge_of_the_bound_molecule_e": -0.04}, "reactions": [{"sort": "scission of its Ru–CO bond", "equation": "Ru(tmm)(CO)₃ → Ru(tmm)(CO)₂* + CO*", "outcome": "DFT converged a saddle. On the way in between the inhibitors, the potential found no hump that lay above both its own top of the reaction and a level 1.1 eV under the gas.", "doubts": ["Some of these results are doubtful; see the notes after them."], "values": [{"quantity": "energy of the saddle, from the layer and the gas apart", "eV": {"r²SCAN+rVV10": 2.1, "optB88-vdW": 1.96, "rev-vdW-DF2": 2.27}, "agreement": "The slab's 3 methods with dispersion agree on the sign, and span 0.31 eV, or 15% of r²SCAN+rVV10's value."}, {"quantity": "barrier, from the bound precursor to the saddle", "eV": {"r²SCAN+rVV10": 2.46, "optB88-vdW": 2.38, "rev-vdW-DF2": 2.43}, "agreement": "The slab's 3 methods with dispersion span 0.08 eV, or 3% of r²SCAN+rVV10's value."}, {"quantity": "that top less the same reaction's on the clean face, each from its own reactants apart, in its own cell and at its own best site, which needn't be the same one", "eV": {"r²SCAN+rVV10": 2.87, "optB88-vdW": 2.53, "rev-vdW-DF2": 2.57}, "agreement": "The slab's 3 methods with dispersion agree on the sign, and span 0.34 eV, or 12% of r²SCAN+rVV10's value."}, {"quantity": "reaction energy with all the products on the surface, from the layer and the gas apart", "eV": {"r²SCAN+rVV10": 0.76, "optB88-vdW": 0.64, "rev-vdW-DF2": 0.91}, "agreement": "The slab's 3 methods with dispersion agree on the sign, and span 0.27 eV, or 36% of r²SCAN+rVV10's value."}], "states": [{"state": "the reaction's top", "energy_eV": 2.1, "lengths_Å": {"Ru211–C222": 2.25, "C222–Ti127": 2.46}, "height_of_its_Ru_above_the_undisturbed_layer's_highest_heavy_atom_Å": 0.7, "bonded_neighbours_Å": {"C222": "O223 1.19, Ru211 2.25, Ti127 2.46"}, "bader_charges_e": {"Ti127": 1.9, "Ru211": 0.85, "C222": 0.69}, "moments_muB": {"cell": 0.47, "Ti127": 0.09, "Ru211": 0.05, "C222": 0.08}, "work_function_eV": 3.75, "dipole_e_Å": -1.19}, {"state": "the products on the surface", "energy_eV": 0.76, "lengths_Å": {"Ru211–C222": 5.83, "C222–Ti127": 2.19}, "height_of_its_Ru_above_the_undisturbed_layer's_highest_heavy_atom_Å": 2.2, "bonded_neighbours_Å": {"C222": "O223 1.13, Ti127 2.19"}, "bader_charges_e": {"Ti127": 1.88, "Ru211": 0.82, "C222": 0.98}, "work_function_eV": 3.73, "dipole_e_Å": -1.16}], "notes_on_the_results": {"doubts": ["Its saddle wasn't followed down to the reactants and the products.", "Bonds that the equation doesn't show have changed in the reaction's top (Ti132–S202 parted), and its energy includes that."]}}, {"sort": "an attack at a lone pair of the inhibitor's S", "equation": "[CH₃S]* + Ru(tmm)(CO)₃ → [CH₃S]Ru(tmm)(CO)₂* + CO"}], "not_searched": ["The clean face's reaction Ru(tmm)(CO)₃ → C₇H₅O₃Ru* + H*, by C–H scission, with the H going to the face's N wasn't searched here.", "The clean face's reaction Ru(tmm)(CO)₃ → RuC₇H₆O₃*, with new covalent bonds wasn't searched here."], "rates": {"celsius": [150, 250, 350], "gas_pressure_Pa": 10, "log10_collisions_with_a_site_per_second": [4.2, 4.2, 4.1], "the_whole_molecule": {"vibrations": "estimated", "entropy_of_adsorption_J_per_mol_K_at_250_C_and_1_bar": -184, "desorption": {"log10_rate_constant_per_second": {"r²SCAN+rVV10": ["at once", "at once", "at once"], "rev-vdW-DF2": ["at once", "at once", "at once"], "optB88-vdW": ["at once", "at once", "at once"]}}, "log10_share_of_sites_taken_if_it_did_not_react": {"r²SCAN+rVV10": [-10.4, -11.1, -11.5], "rev-vdW-DF2": [-12.8, -13.0, -13.0], "optB88-vdW": [-9.7, -10.4, -10.9], "spread": [3.1, 2.6, 2.1]}}, "reactions": [{"equation": "Ru(tmm)(CO)₃ → Ru(tmm)(CO)₂* + CO*", "vibrations": "estimated", "over_its_transition_state_from_the_bound_molecule": {"log10_prefactor_per_second_at_250_C": 11.1, "log10_rate_constant_per_second": {"r²SCAN+rVV10": [-17.6, -12.1, -8.4], "rev-vdW-DF2": [-17.3, -11.9, -8.2], "optB88-vdW": [-16.6, -11.3, -7.7], "spread": [1.0, 0.8, 0.7]}}, "log10_rate_per_site_per_second_if_it_were_the_only_reaction": {"r²SCAN+rVV10": [-28.0, -23.2, -20.3], "rev-vdW-DF2": [-30.1, -24.8, -21.6], "optB88-vdW": [-26.3, -21.8, -19.2], "spread": [3.8, 3.0, 2.4]}}, {"equation": "[CH₃S]* + Ru(tmm)(CO)₃ → [CH₃S]Ru(tmm)(CO)₂* + CO, where the inhibitor's group is in square brackets", "vibrations": "estimated", "over_its_transition_state_from_the_bound_molecule": {"log10_prefactor_per_second_at_250_C": 12.0, "arrhenius_activation_energy_eV_at_250_C": {"r²SCAN+rVV10": 1.8, "rev-vdW-DF2": 1.76, "optB88-vdW": 1.68}, "log10_rate_constant_per_second": {"r²SCAN+rVV10": [-9.4, -5.3, -2.5], "rev-vdW-DF2": [-8.9, -5.0, -2.2], "optB88-vdW": [-8.0, -4.2, -1.6], "spread": [1.4, 1.1, 0.9]}}, "log10_reverse_rate_constant_per_second": {"r²SCAN+rVV10": [11.0, 11.3, 11.6], "rev-vdW-DF2": [11.5, 11.7, 11.9], "optB88-vdW": [11.6, 11.8, 11.9], "spread": [0.6, 0.5, 0.3]}, "log10_chance_that_a_colliding_molecule_reacts_before_it_leaves": {"r²SCAN+rVV10": [-24.1, -20.6, -18.1], "rev-vdW-DF2": [-26.0, -22.1, -19.4], "optB88-vdW": [-21.9, -18.8, -16.7], "spread": [4.1, 3.3, 2.7]}, "log10_rate_per_site_per_second_if_it_were_the_only_reaction": {"r²SCAN+rVV10": [-19.9, -16.4, -14.0], "rev-vdW-DF2": [-21.7, -17.9, -15.3], "optB88-vdW": [-17.7, -14.6, -12.5], "spread": [4.0, 3.3, 2.8]}}]}}, "run_times": ["annealing of the layer with the learned potential PET-MAD and D3(BJ), 2 runs (210 to 215 atoms): 627 to 1,148 s each on 16 vCPUs (AMD EPYC).", "search for the precursor's poses on the layer with the learned potential PET-MAD and D3(BJ), 2 runs (227 to 232 atoms): 1,153 to 1,200 s each on 16 vCPUs (AMD EPYC).", "search for the precursor's reaction in the layer with the learned potential PET-MAD and D3(BJ), 4 runs (227 to 232 atoms): 2,466 to 4,690 s each on 16 vCPUs (AMD EPYC, Intel Xeon).", "r²SCAN+rVV10 relaxation of a molecule in the DFT code, with the learned potential PET-MAD choosing the steps, 2 runs (2 to 17 atoms): 14 to 42 s each on 8 vCPUs (AMD EPYC).", "r²SCAN+rVV10 single point of a molecule in the DFT code, with a search for lower electronic states, 2 runs (2 to 17 atoms): 18 to 45 s each on 8 vCPUs (AMD EPYC).", "r²SCAN+rVV10 relaxation, with the learned potential PET-MAD choosing the steps, 7 runs (232 atoms): 218 to 565 s each on 32 vCPUs (AMD EPYC, Intel Xeon).", "anneals by molecular dynamics, and relaxations with a learned potential, and not DFT, 8 runs (227 to 232 atoms): 105 to 179 s each on one shared H100.", "r²SCAN+rVV10 single point, with a search for lower electronic states, 14 runs (215 to 232 atoms): 601 to 2,045 s each on 32 vCPUs (AMD EPYC, Intel Xeon).", "r²SCAN+rVV10 relaxation, with the learned potential PET-MAD choosing the steps, 13 runs (210 to 230 atoms): 105 to 1,447 s each on 16 vCPUs (AMD EPYC, Intel Xeon).", "a run of the DFT code that needed more memory, 20 runs (215 to 230 atoms): 262 to 4,059 s each on 16 vCPUs (AMD EPYC, Intel Xeon).", "r²SCAN+rVV10 search for a saddle in the DFT code, with the learned potential PET-MAD choosing the steps, 3 runs (232 atoms): 841 to 3,739 s each on 32 vCPUs (AMD EPYC, Intel Xeon).", "rev-vdW-DF2 single point, with a search for lower electronic states, 2 runs (210 to 215 atoms): 380 to 385 s each on 16 vCPUs (AMD EPYC, Intel Xeon).", "optB88-vdW single point, with a search for lower electronic states, 2 runs (210 to 215 atoms): 1,083 to 1,134 s each on 16 vCPUs (AMD EPYC, Intel Xeon).", "rev-vdW-DF2 single point of a molecule in the DFT code, with a search for lower electronic states, 2 runs (2 to 17 atoms): 12 to 36 s each on 8 vCPUs (AMD EPYC).", "optB88-vdW single point of a molecule in the DFT code, with a search for lower electronic states, 2 runs (2 to 17 atoms): 10 to 38 s each on 8 vCPUs (AMD EPYC).", "rev-vdW-DF2 single point, with a search for lower electronic states, 13 runs (225 to 232 atoms): 238 to 792 s each on 32 vCPUs (AMD EPYC, Intel Xeon).", "optB88-vdW single point, with a search for lower electronic states, 13 runs (225 to 232 atoms): 208 to 1,270 s each on 32 vCPUs (AMD EPYC, Intel Xeon).", "r²SCAN+rVV10 single point, with a search for lower electronic states (210 atoms): 1,155 s on 16 vCPUs (AMD EPYC).", "r²SCAN+rVV10 search for a saddle in the DFT code, with the learned potential PET-MAD choosing the steps, 2 runs (227 atoms): 4,769 to 5,477 s each on 16 vCPUs (Intel Xeon).", "search for the precursor's way in between the inhibitors with the learned potential PET-MAD and D3(BJ) (232 atoms): 497 s on 16 vCPUs (Intel Xeon)."]}